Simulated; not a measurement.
{"step": "HfH(cyclo[CCHCHCHCH])(NH)* → Hf(cyclo[CCHCHCHCH])(NH)* + H*", "face": "HfN(100)", "about": "Part of a network of reactions for the thermal atomic layer deposition of HfN on itself. The slab was cut from the crystal at rev-vdW-DF2's lattice (a = 4.529 Å), and is 6.9 Å thick, with its lowest 50% of atoms held and Hf and N outermost. In rev-vdW-DF2 it had the lowest surface energy of 6 endings with the film's own formula, of 6 low-index faces that aren't polar, each in its smallest cell. In rev-vdW-DF2's tests of this slab with Cl, CO and an adatom, a finer k-mesh than the energies' moved an energy of adsorption by up to 0.02 eV (1.1%), a wider cell (where the site was the same) by 0.01 eV (0.6%), and more held layers by 0.07 eV (3.0%), where the percentages are of those energies' mean size. Its low work function can bring the program's warning of density in the vacuum, but 7.5 Å more vacuum moved the energies of NH₃, NH₂ and Br by at most 0.001 eV (0.1% of their binding). Vibrations are taken on a rigid slab, so by the reduced mass the stretch of a bond to one of its N, other than H's, can be a quarter or more too low.", "method": "Plane-wave PAW DFT in our DFT code. rev-vdW-DF2 made the structures and vibrations, from starts that learned potentials proposed, and r²SCAN+rVV10, optB88-vdW and RPBE are single points on those structures. optB88-vdW is close kin to rev-vdW-DF2, so their agreement shows little, and RPBE has no dispersion, so it binds large fragments too weakly. A star marks what is adsorbed. Each fragment is alone in its cell on a clean face, where a film that grows is crowded and rough. Energies are electronic, with no zero-point energy unless they say so. The slab is Hf40N40, with its lowest 40 atoms held, in a cell of 1.03 nm² by 25 Å, with a dipole correction. Its k-mesh is 2×2 shifted for structures and 3×3 for energies, which are extrapolated from a Gaussian smearing of 0.2 eV. Each energy had a search for lower electronic states. rev-vdW-DF2's also tested for a magnet, and the other methods have spin only where it found one. Wavenumbers are with the slab held still, so by the reduced mass the stretch of a bond to one of its atoms is too low, by up to about half where that atom is much the lighter. Reactants and products are each at their lowest found, and apart, from runs that aren't among those timed here. Atoms count as bonded within 1.22 times the sum of their covalent radii plus 0.1 Å, and hollows of different stacking aren't told apart.", "search": "The learned potential PET-MAD began 18 scans and 40 guesses with the bonds half made, and refined the lowest, which it also tried at 24 other places. Another learned potential climbed from 32 copies of the lowest tops. DFT tried 2 of the lowest paths, and a lower one may exist. Moves between sites and conformers are taken to be faster than the step. One calculator jumped between all these structures, which is the likely cause of any warning on its trajectory's energy.", "known_errors": ["Against 15 barriers of small molecules on Ru, Rh, Ir and NiAl, derived from measurements (three are those of functionals that match molecular beams, one of them RPBE), the mean absolute error was 0.41 eV (46% of the mean size) in rev-vdW-DF2, 0.50 (55%) in r²SCAN+rVV10, 0.35 (39%) in optB88-vdW and 0.16 (18%) in RPBE. On average rev-vdW-DF2 put the 7 from the gas 0.56 eV (77%) too low, the 5 splittings on the surface 0.29 eV (31%) too low and the 3 recombinations 0.28 eV (22%) too high. In rev-vdW-DF2, 29 differences between them of over 0.2 eV (0.87 on average) were 58% off, and 86% had the right sign. So rev-vdW-DF2 missed our pass mark (0.2 eV and 25%, with differences under 50% off and 85% right in sign). RPBE met it. Trends between faces are barely tested. No measured case had a halogen, a precursor or a large ligand, or was on Mo or a silicide.", "In all 26 whole reactions that were checked against tabulated enthalpies (of metal halides, carbonyls and RuO₄), all four methods put the way from the gaseous precursor to the film too far uphill, by a mean 1.6 to 1.9 eV a molecule (47% to 57% of the mean size). Their spread doesn't show this error, and how it's shared among the steps is unknown.", "A random 162 steps were searched again on PET-MAD alone, about three times as hard and from another seed. In rev-vdW-DF2 its top was over 0.1 eV lower (about 14% of a typical barrier) in 24, and that much higher in 11. Only 10 of the lower ones were converged saddles that lead to the products, and those were at most 0.5 eV lower.", "As a test of the program alone, VASP made r²SCAN+rVV10 single points on the same structures for 1099 steps of smaller fragments without spin. Its barriers differed from our DFT code's by a mean 0.004 eV (0.6% of their mean size), and by at most 0.03."], "outcome": "The top is a saddle that was converged on DFT's forces, with a negative curvature along its mode. DFT relaxations from its two sides gave the structures before and after it. Those could stop at 0.05 eV/Å, so either may be a shelf and no true minimum.", "top_above_the_reactants_eV": {"rev-vdW-DF2": 1.33, "r²SCAN+rVV10": 1.23, "optB88-vdW": 1.28, "RPBE": 1.24, "range": "0.10 eV, 8% of their mean size (0.10 eV without RPBE)"}, "reaction_energy_eV": {"rev-vdW-DF2": 0.96, "r²SCAN+rVV10": 0.86, "optB88-vdW": 0.86, "RPBE": 0.79, "range": "0.17 eV, 20% of their mean size (0.10 eV without RPBE)", "signs": "agree"}, "rates": {"about": "By transition-state theory, at kT/h over the highest in free energy of the top and the two sides, with no tunnelling, diffusion or count of equivalent paths. Where two fragments meet, a constant is per site, and is to be multiplied by both coverages. The adsorbate's atoms vibrate harmonically on a rigid slab, with imaginary modes and those under 50 cm⁻¹ raised to that, which understates the entropy of what is loosely bound.", "°C": [200, 300, 400], "forward": {"rev-vdW-DF2_zero_point_change_to_the_top_eV": -0.08, "rev-vdW-DF2_prefactor_over_the_top_at_300_°C_per_s": "1.8e+13", "log10_rate_constant_per_s": {"rev-vdW-DF2": [-0.2, 2.2, 3.9], "r²SCAN+rVV10": [0.9, 3.1, 4.7], "optB88-vdW": [0.3, 2.6, 4.3], "RPBE": [0.7, 3.0, 4.6], "range": [1.1, 0.9, 0.8], "range_without_RPBE": [1.1, 0.9, 0.8]}}, "backward": {"rev-vdW-DF2_zero_point_change_to_the_top_eV": -0.02, "rev-vdW-DF2_prefactor_over_the_top_at_300_°C_per_s": "6.8e+12", "log10_rate_constant_per_s": {"rev-vdW-DF2": [9.1, 9.8, 10.2], "r²SCAN+rVV10": [9.0, 9.7, 10.2], "optB88-vdW": [8.6, 9.4, 9.9], "RPBE": [8.3, 9.1, 9.7], "range": [0.8, 0.7, 0.5], "range_without_RPBE": [0.5, 0.4, 0.3]}}}, "in_rev-vdW-DF2": {"apart": {"HfH(cyclo[CCHCHCHCH])(NH)*": "Hf to 4 Hf and 1 N; C to 1 Hf; H to 1 Hf; N to 1 Hf", "Hf(cyclo[CCHCHCHCH])(NH)*": "Hf to 4 Hf and 1 N; C to 1 Hf; N to 1 Hf", "H*": "H to 1 Hf"}, "along_the_path": {"before": {"eV_against_the_top_on_the_structures_mesh": -1.29, "parting_Hf1–H11_Å": 1.94, "bonded": "Hf to 4 Hf and 1 N; C to 1 Hf; H to 1 Hf; N to 1 Hf"}, "top": {"eV_against_the_top_on_the_structures_mesh": 0.0, "parting_Hf1–H11_Å": 3.4, "bonded": "Hf to 4 Hf and 1 N; C to 1 Hf; H to 1 Hf; N to 1 Hf"}, "after": {"eV_against_the_top_on_the_structures_mesh": -0.05, "parting_Hf1–H11_Å": 3.81, "bonded": "Hf to 4 Hf and 1 N; C to 1 Hf; H to 2 Hf; N to 1 Hf"}}, "at_the_top": {"bonds_to_the_slab_Å": {"Hf1–N(s)": [2.14], "Hf1–Hf(s)": [3.06, 3.19, 3.26, 3.28], "C2–Hf(s)": [2.28], "H11–Hf(s)": [2.01], "N12–Hf(s)": [2.12]}, "own_bonds_Å": {"Hf1–C2": 2.41, "Hf1–C3": 2.47, "C2–C3": 1.45, "Hf1–C5": 2.56, "C3–C5": 1.42, "Hf1–C7": 2.55, "C5–C7": 1.42, "Hf1–C9": 2.45, "C2–C9": 1.45, "C7–C9": 1.42, "Hf1–N12": 2.01}, "bader_charge_e": -1.22, "bader_charges_e": {"Hf1": 1.68, "C2": -0.58, "C3": -0.2, "C5": -0.17, "C7": -0.17, "C9": -0.2, "N12": -1.48}, "work_function_eV": {"clean": 2.87, "with_it": 3.59}, "d_band_centre_of_the_bonded_atoms_when_clean_eV": 1.44, "moment_of_the_cell_μB": 0.64, "largest_move_of_a_slab_atom_Å": 0.26, "wavenumbers_cm-1": "368i 48 60 86 135 138 158 183 242 309 347 399 412 564 593 626 662 755 768 774 812 839 841 856 1007 1013 1041 1103 1137 1194 1257 1320 1374 1396 3094 3102 3114 3127 3445", "structure_Å": "Hf1 0.00 0.00 2.19; C2 -0.97 -2.20 2.36; C3 -1.83 -1.35 3.14; H4 -2.86 -1.09 2.89; C5 -1.14 -0.89 4.30; H6 -1.54 -0.23 5.07; C7 0.16 -1.45 4.28; H8 0.93 -1.29 5.03; C9 0.26 -2.25 3.11; H10 1.16 -2.80 2.82; H11 3.27 -0.72 1.65; N12 0.92 1.78 2.20; H13 1.31 2.50 2.82; Hf(s) -2.10 0.89 -0.04; Hf(s) 1.07 1.96 0.10; Hf(s) 2.17 -1.17 0.03; Hf(s) -1.02 -2.26 0.08; N(s) 0.03 -0.15 0.05"}}, "run_times": ["a search for a fragment's poses with the learned potential PET-MAD (93 atoms): 514 s on 16 vCPUs (AMD EPYC).", "a search for a step's saddles with the learned potential PET-MAD (93 atoms): 1,471 s on 16 vCPUs (AMD EPYC).", "rev-vdW-DF2 search for a saddle and its ends in our DFT code, with the learned potential PET-MAD choosing the steps (93 atoms): 5,915 s on 16 vCPUs (Intel Xeon).", "rev-vdW-DF2 relaxation of a slab in our DFT code (80 atoms): 41 s on 16 vCPUs (AMD EPYC).", "rev-vdW-DF2 single point on a slab in our DFT code, with a search for lower electronic states, 3 runs (80 to 93 atoms): 50 to 935 s each on 16 vCPUs (AMD EPYC, Intel Xeon).", "r²SCAN+rVV10 single point on a slab in our DFT code, with a search for lower electronic states, 2 runs (80 to 93 atoms): 185 to 1,508 s each on 16 vCPUs (AMD EPYC, Intel Xeon).", "optB88-vdW single point on a slab in our DFT code, with a search for lower electronic states, 2 runs (80 to 93 atoms): 68 to 1,532 s each on 16 vCPUs (AMD EPYC, Intel Xeon).", "RPBE single point on a slab in our DFT code, with a search for lower electronic states, 2 runs (80 to 93 atoms): 60 to 626 s each on 16 vCPUs (AMD EPYC).", "searches for saddles and their ends with a learned potential, and not DFT (93 atoms): 15 s on one shared H100.", "rev-vdW-DF2 force constants of an adsorbate by finite differences in our DFT code, 3 runs (93 atoms): 1,055 to 3,706 s each on 16 vCPUs (AMD EPYC, Intel Xeon)."]}